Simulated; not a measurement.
{"formula": "Mg2SnGeP4", "space_group": "I-4", "property": "elastic stiffness", "method": {"name": "r²SCAN, from the stresses under strains of about 1% with the atoms relaxed, at 0 K", "program": "dft", "known_error": "In our tests of r²SCAN on semiconductors and insulators without moments, the bulk modulus was typically 6% from the measured one (167 crystals), and the shear modulus 4%, mostly too high (57)."}, "notes": ["The constants are the independent ones, in Voigt's notation, with x along a and y in the plane of a and b.", "The first three moduli are a polycrystal's, as Hill's means of Reuss's and Voigt's bounds, and they give the sound speeds and the Debye temperature. The hydrostatic bulk modulus is a single crystal's, in the limit of zero pressure. The minimum conductivity is Cahill's estimate of what vibrations alone would carry in the same solid fully disordered, at high temperature, and isn't the crystal's.", "An elastically stable crystal can still have unstable vibrations.", "The values leave out spin–orbit coupling.", "The remaining notes are on the crystal's structure and ground state.", "The gap in r²SCAN is typically 20 to 30% too narrow, by our tests."], "values": {"bulk_modulus_GPa": 66.9, "shear_modulus_GPa": 32.2, "young_modulus_GPa": 83.3, "poisson_ratio": 0.29, "elastically_stable": true, "elastic_constants_GPa": {"C11": 99.1, "C12": 49.6, "C13": 54.5, "C33": 86.8, "C44": 45.5, "C66": 39.6, "C16": 0.5}, "density_g_per_cm3": 3.21, "hydrostatic_bulk_modulus_GPa": 66.9, "bulk_modulus_bounds_GPa": [66.9, 66.9], "shear_modulus_bounds_GPa": [29.9, 34.5], "universal_anisotropy_index": 0.78, "bulk_over_shear_modulus": 2.08, "young_moduli_along_x_y_z_GPa": [61.2, 61.2, 46.9], "linear_compressibilities_along_x_y_z_per_TPa": [4.64, 4.64, 5.7], "longitudinal_sound_speed_km_per_s": 5.85, "transverse_sound_speed_km_per_s": 3.17, "mean_sound_speed_km_per_s": 3.53, "debye_temperature_K": 367, "minimum_lattice_thermal_conductivity_W_per_m_K": 0.83}, "structure": {"cell": {"a": 5.828, "c": 11.08}, "sites": [["Mg", "2a", 0, 0, 0], ["Mg", "2c", 0, 0.5, 0.25], ["Sn", "2b", 0, 0, 0.5], ["Ge", "2d", 0, 0.5, 0.75], ["P", "8g", 0.2329, 0.2652, 0.6309]], "relaxed_in": "r²SCAN", "starting_structure": "a calculated one from the Open Quantum Materials Database"}, "ground_state": {"method": "r²SCAN", "program": "dft", "energy_above_hull_meV_per_atom": 7, "magnetic_order": "none"}, "run_times": {"this_property": ["r²SCAN relaxation in a fixed cell for the elastic constants, 4 runs (8 atoms, 5×5×5 k-mesh): from 11 s (4 steps) to 30 s (5 steps) on 16 vCPUs, summing to 82 s.", "r²SCAN relaxation in a fixed cell for the elastic constants (8 atoms, 5×5×5 k-mesh, 2 steps): 11 s on 4 vCPUs (AMD EPYC).", "Together these used 23 vCPU-minutes."]}}